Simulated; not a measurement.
{"formula": "Ti2PdZn", "space_group": "I4/mmm", "property": "relaxed structure and formation energy", "method": {"name": "r²SCAN", "program": "dft", "known_error": "On alloys and other crystals with few anions or none in our tests, it missed measured formation enthalpies by 0.05 eV per atom and volumes by 1.5% on average. Its competing phases and elements may have used any of our builds. Put on one zero, their energies agreed within 0.13 meV per atom in nine of ten, but about one magnetic run in fifty ended in another state."}, "notes": ["A learned potential took the relaxation's first steps, and DFT finished it. No distortion of lower symmetry was looked for, except any that an order of spins or orbitals brings, so the crystal may be unstable against one.", "The hull is built from a list of measured and predicted phases of these elements, in the same method. Most of those were relaxed by a learned potential and then loosely by DFT, which in a few left the potential's cell as it was.", "In our tests the cohesive energies of 22 transition metals missed by 0.4 eV per atom on average, and a compound carries its elements' errors in proportion.", "The states at the Fermi level are averaged over about 0.1 eV.", "The formation energy is relative to ω-Ti (lower in r²SCAN than its usual form), fcc Pd (ferromagnetic in r²SCAN, unlike the real metal; the moments lower that metal by about 10 meV per Pd atom) and hcp Zn.", "Our list of phases has no other structure of this formula, so none was compared.", "r²SCAN can give a metal moments that are too large, or that the real one lacks, and can choose the wrong order."], "structure": {"cell": {"a": 3.931, "c": 7.992}, "sites": [["Ti", "4d", 0, 0.5, 0.25], ["Pd", "2a", 0, 0, 0], ["Zn", "2b", 0, 0, 0.5]], "relaxed_in": "r²SCAN", "before_relaxation": {"source": "a calculated one from the Open Quantum Materials Database", "space_group": "I4/mmm", "cell": {"a": 3.857, "c": 8.265}, "sites": [["Ti", "4d", 0, 0.5, 0.25], ["Pd", "2a", 0, 0, 0], ["Zn", "2b", 0, 0, 0.5]]}}, "values": {"formation_energy_eV_per_atom": -0.382, "energy_above_hull_meV_per_atom": 50, "cohesive_energy_eV_per_atom": 4.12, "band_gap_eV": 0.0, "states_at_fermi_level_per_eV_per_atom": 0.79, "unenhanced_sommerfeld_coefficient_mJ_per_K2_per_mol_of_atoms": 1.85, "density_g_per_cm3": 7.2, "volume_Å3_per_atom": 15.43, "magnetic_order": "antiferromagnetic", "kind_of_order_is_decided_in_this_method": true, "net_moment_μB_per_formula_unit": 0.0, "dimensions_of_bonding": 3, "is_polar": false, "nearest_neighbours_Å": {"Pd–Zn": 2.78, "Ti–Ti": 2.78}, "neighbours": {"Ti": "4 Ti at 2.78 Å, 4 Pd at 2.80 Å and 4 Zn at 2.80 Å [cuboctahedron]", "Pd": "4 Zn at 2.78 Å and 8 Ti at 2.80 Å [cuboctahedron]", "Zn": "4 Pd at 2.78 Å and 8 Ti at 2.80 Å [cuboctahedron]"}, "shortest_distances_of_other_pairs_Å": {"Pd–Pd": 3.93, "Zn–Zn": 3.93}, "lowest_mixture_of_other_formulas": [{"formula": "Ti2Pd", "space_group": "I4/mmm", "share_of_atoms": 0.375, "formation_energy_eV_per_atom": -0.453, "structure_is_from": "the Materials Project"}, {"formula": "TiPdZn", "space_group": "P6_3/mmc", "share_of_atoms": 0.375, "formation_energy_eV_per_atom": -0.524, "structure_is_by_analogy": true}, {"formula": "TiZn", "space_group": "P4/mmm", "share_of_atoms": 0.25, "formation_energy_eV_per_atom": -0.263, "structure_is_by_analogy": true}], "energy_above_that_mixture_meV_per_atom": 50}, "run_times": {"relaxation_and_ground_state": ["The learned potential PET-MAD, first guess at the structure, which DFT may not use (4 atoms): 15 s on 4 vCPUs (AMD EPYC).", "r²SCAN single point, 9 runs: from 5 s (4 atoms, 600 k-points, light settings) to 21 s (8 atoms, 300 k-points, spin-polarised, light settings) on 4 vCPUs (AMD EPYC), summing to 1.8 min.", "r²SCAN single point, 2 runs (spin-polarised): 12 s (16 atoms, 200 k-points, light settings) and 18 s (8 atoms, 1,728 k-points) on 16 vCPUs (AMD EPYC).", "r²SCAN relaxation (4 atoms, 600 k-points, spin-polarised, 5 steps): 12 s on 4 vCPUs (AMD EPYC).", "r²SCAN relaxation (4 atoms, 3,456 k-points, spin-polarised, 4 steps): 15 s on 16 vCPUs (AMD EPYC).", "r²SCAN single point, 2 runs (spin-polarised, light settings): 24 s (4 atoms, 600 k-points) and 43 s (8 atoms, 300 k-points) on 4 vCPUs (AMD EPYC).", "r²SCAN single point with band energies (8 atoms, 1,728 k-points, bands at 178 k-points, spin-polarised): 32 s on 16 vCPUs (AMD EPYC).", "Together these used 34 vCPU-minutes."]}}